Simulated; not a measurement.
{"formula": "PtCu4Si", "space_group": "C2/m", "property": "plasma frequency and Fermi velocity", "method": {"name": "r²SCAN", "program": "The DFT code and BoltzTraP2 26.3.1", "known_error": "In our tests on 28 metals, its plasma frequencies missed the measured ones by 13% in the median and were mostly too high, most of all in the magnets Fe and FeSn, at 1.7 and 2.6 times the measured."}, "notes": ["BoltzTraP2 interpolated the bands from 1969 irreducible k-points. The sums over the Fermi surface are at 300 K, without spin–orbit coupling. The plasma frequency is Drude's, unscreened. All electrons are taken to have one mean free path λ, which isn't calculated. Correlations that make electrons heavier are left out."], "structure": {"cell": {"a": 8.366, "b": 3.868, "c": 4.987, "beta": 113.91}, "sites": [["Pt", "2a", 0, 0, 0], ["Cu", "4i", 0.3138, 0, 0.6618], ["Cu", "4i", 0.3493, 0, 0.188], ["Si", "2c", 0, 0, 0.5]], "relaxed_in": "r²SCAN", "starting_structure": "a calculated one from the Alexandria database"}, "values": {"plasma_frequency_eV": 6.14, "rms_fermi_velocity_1e5_m_per_s": 7.18, "resistivity_times_mean_free_path_1e-16_ohm_m2": 10.1, "lowest_plasma_frequency_eV": 5.37, "highest_plasma_frequency_eV": 7.21, "resistivity_times_mean_free_path_along_best_axis_1e-16_ohm_m2": 8.24, "resistivity_times_mean_free_path_along_worst_axis_1e-16_ohm_m2": 12.4}, "ground_state": {"method": "r²SCAN", "program": "dft", "energy_above_hull_meV_per_atom": 55, "magnetic_order": "none"}, "notes_on_the_results": {"notes": ["The plasma frequency is 7.21 eV at 5° from c, 5.68 along b and 5.37 at 5° from the normal to the bc plane, with a root mean square of 6.14. On their own k-mesh, these sums have 0.34 states per eV and atom at the Fermi level.", "The resistivity times λ is 8.24 × 10⁻¹⁶ Ω m² along c, 10.6 along b and 12.4 normal to the bc plane, with a harmonic mean of 10.1."]}, "run_times": {"this_property": ["r²SCAN single point with band energies, 3 runs (6 atoms, 560 k-points): from 17 s (bands at 268 k-points) to 24 s (bands at 320 k-points) on 4 vCPUs (AMD EPYC), summing to 60 s.", "r²SCAN single point with band energies, 3 runs (6 atoms, 560 k-points): from 12 s (bands at 826 k-points) to 13 s (bands at 984 k-points) on 16 vCPUs (AMD EPYC), summing to 37 s.", "BoltzTraP2, band interpolation and Boltzmann transport, 3 runs (6 atoms, 4 bands): from 13 s (268 irreducible k-points) to 28 s (1,969 irreducible k-points) on 4 vCPUs (Intel Xeon), summing to 57 s.", "Together these used 18 vCPU-minutes."]}}